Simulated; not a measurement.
{"formula": "Fe4Ru8Ga3Ge", "space_group": "R-3m", "property": "electric field gradients and quadrupole couplings", "method": {"name": "r²SCAN", "program": "dft", "known_error": "In our tests on 74 crystals, none a known magnet or with a U, 83 quadrupole couplings lay typically 10% from the measured ones, but small ones can be far off, and in four salts with nearly degenerate d orbitals Fe's Mössbauer splittings were mostly 1.6 to 3 times too large."}, "notes": ["The gradients are for atoms at rest. Vzz is the tensor's principal value of largest size. A coupling is the size of eQVzz/h, for the isotope's tabulated quadrupole moment Q (Stone, IAEA, INDC(NDS)-0833, 2021). A site's number counts its element's sites in the structure's order.", "The gradients are those of the magnetic state, whose order, uneven filling of the orbitals or slight distortion can give a site a gradient or an asymmetry that the structure's symmetry forbids. Where it makes a site's atoms differ, the largest is given. An NQR line leaves out the hyperfine field of that order, which would split it.", "The remaining notes are on the crystal's structure and ground state.", "r²SCAN can give a metal moments that are too large, or that the real one lacks, and can choose the wrong order."], "values": {"sites": {"Fe1": {"Vzz_1e21_V_per_m2": 0.39, "asymmetry": 0.0}, "Fe2": {"Vzz_1e21_V_per_m2": 0.68, "asymmetry": 0.0}, "Ru1": {"Vzz_1e21_V_per_m2": 0.96, "asymmetry": 0.0, "isotope": "101Ru", "quadrupole_coupling_size_MHz": 10.6, "highest_NQR_line_MHz": 3.19}, "Ru2": {"Vzz_1e21_V_per_m2": null}, "Ru3": {"Vzz_1e21_V_per_m2": 0.82, "asymmetry": 0.0, "isotope": "101Ru", "quadrupole_coupling_size_MHz": 9.11, "highest_NQR_line_MHz": 2.73}, "Ru4": {"Vzz_1e21_V_per_m2": 1.35, "asymmetry": 0.0, "isotope": "101Ru", "quadrupole_coupling_size_MHz": 15.0, "highest_NQR_line_MHz": 4.51}, "Ga1": {"Vzz_1e21_V_per_m2": 0.4, "asymmetry": 0.0, "Vzz_axis": "along c (towards a neighbouring Ru)", "isotope": "69Ga", "quadrupole_coupling_size_MHz": 1.65, "highest_NQR_line_MHz": 0.824}, "Ga2": {"Vzz_1e21_V_per_m2": 0.45, "asymmetry": 0.0, "Vzz_axis": "along c (towards a neighbouring Ru)", "isotope": "69Ga", "quadrupole_coupling_size_MHz": 1.88, "highest_NQR_line_MHz": 0.94}, "Ge": {"Vzz_1e21_V_per_m2": -0.18, "asymmetry": 0.0, "isotope": "73Ge", "quadrupole_coupling_size_MHz": 0.832, "highest_NQR_line_MHz": 0.139}}}, "structure": {"cell": {"a": 4.204, "c": 41.357}, "sites": [["Fe", "6c", 0, 0, 0.1241], ["Fe", "6c", 0, 0, 0.3749], ["Ru", "6c", 0, 0, 0.0626], ["Ru", "6c", 0, 0, 0.1868], ["Ru", "6c", 0, 0, 0.3125], ["Ru", "6c", 0, 0, 0.4381], ["Ga", "3a", 0, 0, 0], ["Ga", "6c", 0, 0, 0.2499], ["Ge", "3b", 0, 0, 0.5]], "relaxed_in": "r²SCAN", "starting_structure": "a calculated one, made by putting other elements into a structure from the Materials Project or the Crystallography Open Database and relaxing it with the learned potential PET-OMat"}, "ground_state": {"method": "r²SCAN", "program": "dft", "energy_above_hull_meV_per_atom": 0, "magnetic_order": "antiferromagnetic"}, "notes_on_the_results": {"notes": ["In 10²¹ V/m², Vzz comes out as −0.1 (asymmetry 0.00) at Ru2. That isn't given as a value, since it changes much with the k-points.", "By Löwdin's projections, Ga1's p orbital along the axis of Vzz holds 0.84 electrons, and the two across it 0.84 each on average; Ga2's p orbital along the axis of Vzz holds 0.84 electrons, and the two across it 0.85 each on average. These counts move charge from anions to cations, so they compare only between sites with like neighbours, and to about 0.03 electron. In our tests an imbalance of under 0.2 electron followed the gradient poorly.", "At Fe1, Fe2, Ru1, Ru3, Ru4 and Ge, a coarser mesh of k-points may change the gradient by up to a quarter, or by 0.04 × 10²¹ V/m² where it is small."]}, "run_times": {"this_property": ["r²SCAN single point with electric field gradients, 2 runs (16 atoms, spin-polarised): 85 s (432 k-points) and 2.8 min (1,024 k-points) on 16 vCPUs (AMD EPYC).", "r²SCAN single point (16 atoms, 1,024 k-points, spin-polarised): 3.0 min on 16 vCPUs (AMD EPYC).", "Together these used 1.9 vCPU-hours."]}}